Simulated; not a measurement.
{"formula": "MnS6F2", "space_group": "C2/m", "property": "infrared spectrum", "method": {"name": "r²SCAN+rVV10, from the harmonic vibrations at Γ and the Born charges, with those charges from Berry phases, and with the electronic permittivity in HSE06", "program": "dft", "known_error": "In our tests of r²SCAN on 200 measured infrared and Raman lines of 41 crystals, half of the frequencies were within 1.6% and nine in ten within 7%, soft ones worst, but no intensity was compared with a measurement; none of those tests was on a magnet."}, "notes": ["In our tests HSE06's electronic permittivity was 5% below the measured one in MnO, and 7 to 25% below PBEsol+U's in four oxides.", "By symmetry, the optical modes are 6Ag + 6Bg, seen in Raman spectra alone; and 5Au + 7Bu, seen in infrared spectra alone.", "Only a few kinds of bond are examined in naming a mode's motion, so it may also stretch others.", "The lines are at their harmonic, transverse frequencies. Stability away from Γ wasn't calculated. Intensities are areas, averaged over directions and for a mole of the formula as it's written. A relative one has the largest as 100, and is null where symmetry forbids the line. Brackets give the direction of the field that is absorbed. Only the main shares of the kinetic energy are given.", "The remaining notes are on the crystal's structure and ground state.", "Without a U, the gap in r²SCAN+rVV10 of a compound with moments on an open d shell can be several times too narrow.", "r²SCAN+rVV10 can choose the wrong magnetic order, or give one to a crystal that really has none."], "caution": "Some of these results are doubtful; see the notes after them.", "values": {"infrared_active_lines": 12, "strongest_line_cm-1": 232, "its_intensity_km_per_mol": 467, "total_intensity_km_per_mol": 1332, "highest_polar_longitudinal_frequency_cm-1": 473, "lines": [{"frequency_cm-1": 30, "symmetry": "Bg", "relative_intensity": null, "raman_active": true, "kinetic_energy": "S 57%, F 43%"}, {"frequency_cm-1": 63, "symmetry": "Bu (⊥ b)", "relative_intensity": 0, "raman_active": false, "kinetic_energy": "Mn 49%, S 33%, F 19%"}, {"frequency_cm-1": 86, "symmetry": "Bg", "relative_intensity": null, "raman_active": true, "kinetic_energy": "F 84%, S 16%", "motion": "stretches Mn–F"}, {"frequency_cm-1": 102, "symmetry": "Au (∥ b)", "relative_intensity": 3, "raman_active": false, "kinetic_energy": "Mn 43%, S 33%, F 25%"}, {"frequency_cm-1": 123, "symmetry": "Bu (⊥ b)", "relative_intensity": 3, "raman_active": false, "kinetic_energy": "Mn 42%, S 36%, F 22%"}, {"frequency_cm-1": 125, "symmetry": "Bg", "relative_intensity": null, "raman_active": true, "kinetic_energy": "S 87%"}, {"frequency_cm-1": 126, "symmetry": "Ag", "relative_intensity": null, "raman_active": true, "kinetic_energy": "S 100%"}, {"frequency_cm-1": 140, "symmetry": "Bg", "relative_intensity": null, "raman_active": true, "kinetic_energy": "F 59%, S 41%"}, {"frequency_cm-1": 179, "symmetry": "Bu (⊥ b)", "relative_intensity": 67, "raman_active": false, "kinetic_energy": "F 66%, Mn 33%"}, {"frequency_cm-1": 195, "symmetry": "Bg", "relative_intensity": null, "raman_active": true, "kinetic_energy": "S 99%"}, {"frequency_cm-1": 202, "symmetry": "Au (∥ b)", "relative_intensity": 2, "raman_active": false, "kinetic_energy": "S 98%"}, {"frequency_cm-1": 212, "symmetry": "Ag", "relative_intensity": null, "raman_active": true, "kinetic_energy": "S 100%"}, {"frequency_cm-1": 229, "symmetry": "Bu (⊥ b)", "relative_intensity": 0, "raman_active": false, "kinetic_energy": "S 98%"}, {"frequency_cm-1": 232, "symmetry": "Bu (⊥ b)", "relative_intensity": 100, "raman_active": false, "kinetic_energy": "F 66%, Mn 32%", "motion": "stretches Mn–F"}, {"frequency_cm-1": 250, "symmetry": "Au (∥ b)", "relative_intensity": 93, "raman_active": false, "kinetic_energy": "F 61%, Mn 37%", "motion": "stretches Mn–F"}, {"frequency_cm-1": 293, "symmetry": "Bu (⊥ b)", "relative_intensity": 6, "raman_active": false, "kinetic_energy": "S 96%"}, {"frequency_cm-1": 294, "symmetry": "Ag", "relative_intensity": null, "raman_active": true, "kinetic_energy": "S 100%"}, {"frequency_cm-1": 338, "symmetry": "Au (∥ b)", "relative_intensity": 4, "raman_active": false, "kinetic_energy": "S 100%", "motion": "stretches S–S"}, {"frequency_cm-1": 379, "symmetry": "Ag", "relative_intensity": null, "raman_active": true, "kinetic_energy": "F 98%"}, {"frequency_cm-1": 410, "symmetry": "Ag", "relative_intensity": null, "raman_active": true, "kinetic_energy": "S 98%", "motion": "stretches S–S"}, {"frequency_cm-1": 423, "symmetry": "Bg", "relative_intensity": null, "raman_active": true, "kinetic_energy": "S 100%", "motion": "stretches S–S"}, {"frequency_cm-1": 433, "symmetry": "Bu (⊥ b)", "relative_intensity": 6, "raman_active": false, "kinetic_energy": "S 100%", "motion": "stretches S–S"}, {"frequency_cm-1": 473, "symmetry": "Au (∥ b)", "relative_intensity": 0, "raman_active": false, "kinetic_energy": "S 100%", "motion": "stretches S–S"}, {"frequency_cm-1": 489, "symmetry": "Ag", "relative_intensity": null, "raman_active": true, "kinetic_energy": "S 100%", "motion": "stretches S–S"}]}, "structure": {"cell": {"a": 8.962, "b": 10.478, "c": 3.545, "beta": 89.74}, "sites": [["Mn", "2a", 0, 0, 0], ["S", "4i", 0.2938, 0, 0.8662], ["S", "8j", 0.1039, 0.3435, 0.8789], ["F", "4h", 0, 0.1163, 0.5]], "relaxed_in": "r²SCAN+rVV10", "starting_structure": "a calculated one from the Alexandria database"}, "ground_state": {"method": "r²SCAN+rVV10", "program": "dft", "energy_above_hull_meV_per_atom": 194, "magnetic_order": "antiferromagnetic"}, "notes_on_the_results": {"notes": ["The second strongest line, at 250 cm⁻¹, is 93% as strong as the strongest, so a small error could make them change places.", "The Born charges, as means over directions and each element's atoms, are 2.85 for Mn, 0.06 for S and −1.61 for F. A line's dipole needn't follow from the mean Born charges, since their principal values run from −0.64 to 0.53 for S and from −1.84 to −1.19 for F."]}, "run_times": {"this_property": ["r²SCAN+rVV10 finite-difference Γ-point phonons with their ground state (18 atoms, 45 k-points, spin-polarised): 4.2 min on 16 vCPUs (Intel Xeon).", "r²SCAN+rVV10 single point with Berry-phase polarisation, 17 runs (18 atoms, 100 k-points, spin-polarised): 12 to 61 s each on 16 vCPUs, summing to 11 min.", "HSE06 single point (18 atoms, 16 k-points, spin-polarised): 22 s on 16 vCPUs (Intel Xeon).", "HSE06 DFPT permittivity and Born charges with their ground state (18 atoms, 16 k-points, further k-points of its own for the field's response, spin-polarised): 4.1 min on 32 vCPUs (Intel Xeon).", "Together these used 6.3 vCPU-hours."]}}